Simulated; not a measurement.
{"formula": "Sc3Mg13", "space_group": "Amm2", "property": "relaxed structure and formation energy", "method": {"name": "r²SCAN", "program": "dft", "known_error": "On alloys and other crystals with few anions or none in our tests, it missed measured formation enthalpies by 0.05 eV per atom and volumes by 1.5% on average. Its competing phases and elements may have used any of our builds. Put on one zero, their energies agreed within 0.13 meV per atom in nine of ten, but about one magnetic run in fifty ended in another state."}, "notes": ["A learned potential took the relaxation's first steps, and DFT finished it. No distortion of lower symmetry was looked for, except any that an order of spins or orbitals brings, so the crystal may be unstable against one.", "The hull is built from a list of measured and predicted phases of these elements, in the same method. Most of those were relaxed by a learned potential and then loosely by DFT, which in a few left the potential's cell as it was.", "In our tests the cohesive energies of 22 transition metals missed by 0.4 eV per atom on average, and a compound carries its elements' errors in proportion.", "The states at the Fermi level are averaged over about 0.1 eV.", "A label such as Sc1 counts that element's sites, in the structure's order.", "The formation energy is relative to hcp Sc (ferromagnetic in r²SCAN, unlike the real metal; the moments lower that metal by about 40 meV per Sc atom) and hcp Mg.", "Our list of phases has no other structure of this formula, so none was compared."], "caution": "Some of these results are doubtful; see the notes after them.", "structure": {"cell": {"a": 10.025, "b": 6.983, "c": 10.452}, "sites": [["Sc", "2a", 0, 0, 0], ["Sc", "4c", 0.241, 0, 0.2607], ["Mg", "2a", 0, 0, 0.4678], ["Mg", "2b", 0.5, 0, -0.0028], ["Mg", "2b", 0.5, 0, 0.4631], ["Mg", "4c", 0.2512, 0, 0.7913], ["Mg", "4d", 0, 0.226, 0.7335], ["Mg", "4e", 0.5, 0.2351, 0.7321], ["Mg", "8f", 0.2511, 0.2703, 0.0254]], "relaxed_in": "r²SCAN", "before_relaxation": {"source": "a calculated one from the Alexandria database", "space_group": "Amm2", "cell": {"a": 8.899, "b": 8.753, "c": 9.515}, "sites": [["Sc", "2a", 0, 0, 0], ["Sc", "4c", 0.2419, 0, 0.252], ["Mg", "2a", 0, 0, 0.496], ["Mg", "2b", 0.5, 0, 0.0118], ["Mg", "2b", 0.5, 0, 0.4961], ["Mg", "4c", 0.2554, 0, 0.7554], ["Mg", "4d", 0, 0.246, 0.7455], ["Mg", "4e", 0.5, 0.2499, 0.7533], ["Mg", "8f", 0.2538, 0.2493, 0.0046]]}}, "values": {"formation_energy_eV_per_atom": -0.015, "energy_above_hull_meV_per_atom": 10, "cohesive_energy_eV_per_atom": 2.16, "band_gap_eV": 0.0, "states_at_fermi_level_per_eV_per_atom": 0.66, "unenhanced_sommerfeld_coefficient_mJ_per_K2_per_mol_of_atoms": 1.56, "density_g_per_cm3": 2.05, "volume_Å3_per_atom": 22.86, "magnetic_order": "none", "dimensions_of_bonding": 3, "is_polar": true, "nearest_neighbours_Å": {"Mg–Mg": 3.03, "Sc–Mg": 3.09}, "neighbours": {"Sc1": "12 Mg at 3.10 to 3.51 Å and 2 Sc at 3.64 Å", "Sc2": "12 Mg at 3.09 to 3.51 Å and 1 Sc at 3.64 Å", "Mg1": "8 Mg (4 at 3.04, 2 at 3.11 and 2 at 3.19 Å) and 4 Sc (2 at 3.24 and 2 at 3.51 Å) [distorted anticuboctahedron]", "Mg2": "12 Mg at 3.07 to 3.51 Å", "Mg3": "10 Mg (6 at 3.04, 2 at 3.26 and 2 at 3.51 Å) and 2 Sc at 3.35 Å [distorted anticuboctahedron]", "Mg4": "9 Mg at 3.03 to 3.29 Å and 3 Sc (1 at 3.33 and 2 at 3.51 Å) [anticuboctahedron]", "Mg5": "7 Mg at 3.03 to 3.33 Å and 4 Sc (2 at 3.09, 1 at 3.10 and 1 at 3.20 Å)", "Mg6": "9 Mg at 3.04 to 3.30 Å and 2 Sc at 3.20 Å", "Mg7": "8 Mg at 3.04 to 3.33 Å and 3 Sc (1 at 3.10, 1 at 3.16 and 1 at 3.20 Å)"}, "lowest_mixture_of_other_formulas": [{"formula": "ScMg7", "space_group": "I4/mmm", "share_of_atoms": 0.5, "formation_energy_eV_per_atom": -0.017, "structure_is_from": "Alexandria"}, {"formula": "ScMg3", "space_group": "P6_3/mmc", "share_of_atoms": 0.5, "formation_energy_eV_per_atom": -0.033, "structure_is_from": "the Materials Project"}], "energy_above_that_mixture_meV_per_atom": 10}, "notes_on_the_results": {"notes": ["The crystal's relaxation moved far from the starting structure.", "No lower state came from starting with parallel or opposed spins."]}, "run_times": {"relaxation_and_ground_state": ["The learned potential PET-MAD, first guess at the structure, which DFT may not use (16 atoms): 12 s on 4 vCPUs (Intel Xeon).", "r²SCAN single point, 5 runs (16 atoms): from 19 s (96 k-points, light settings) to 71 s (32 k-points, spin-polarised) on 4 vCPUs (AMD EPYC), summing to 2.6 min.", "r²SCAN single point, 8 runs: from 13 s (16 atoms, 96 k-points, spin-polarised, light settings) to 37 s (32 atoms, 64 k-points, spin-polarised, light settings) on 16 vCPUs (AMD EPYC), summing to 2.7 min.", "r²SCAN relaxation, 2 runs (16 atoms, 108 k-points): 11 s (2 steps) and 36 s (11 steps) on 16 vCPUs (AMD EPYC).", "r²SCAN single point with band energies (16 atoms, 144 k-points, bands at 133 k-points): 25 s on 16 vCPUs (AMD EPYC).", "Together these used 73 vCPU-minutes."]}}